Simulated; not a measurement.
{"formula": "Y2IrPdAl4", "space_group": "Amm2", "property": "electric field gradients and quadrupole couplings", "method": {"name": "r²SCAN", "program": "our DFT code", "known_error": "These runs use's own PAW data, which differ from the ground state's."}, "notes": ["The gradients are for atoms at rest. Vzz is the tensor's principal value of largest size. A coupling is the size of eQVzz/h, for the isotope's tabulated quadrupole moment Q (Stone, IAEA, INDC(NDS)-0833, 2021). A site's number counts its element's sites in the structure's order.", "Spin–orbit coupling is left out, which can move the gradients at and beside Ir. In our tests it moved some heavy elements' by next to nothing, and Bi's in Bi₂Se₃ by over half."], "caution": "Some of these results are doubtful; see the notes after them.", "values": {"sites": {"Y1": {"Vzz_1e21_V_per_m2": -10.8, "asymmetry": 0.57}, "Y2": {"Vzz_1e21_V_per_m2": -6.91, "asymmetry": 0.93}, "Ir": {"Vzz_1e21_V_per_m2": -7.48, "asymmetry": 0.55, "Vzz_axis": "along b", "isotope": "191Ir", "quadrupole_coupling_size_MHz": 148, "highest_NQR_line_MHz": 77.4}, "Pd": {"Vzz_1e21_V_per_m2": 3.98, "asymmetry": 0.2, "isotope": "105Pd", "quadrupole_coupling_size_MHz": 63.5, "highest_NQR_line_MHz": 18.9}, "Al1": {"Vzz_1e21_V_per_m2": 2.78, "asymmetry": 0.24, "isotope": "27Al", "quadrupole_coupling_size_MHz": 9.86, "highest_NQR_line_MHz": 2.93}, "Al2": {"Vzz_1e21_V_per_m2": 2.2, "asymmetry": 0.75, "isotope": "27Al", "quadrupole_coupling_size_MHz": 7.81, "highest_NQR_line_MHz": 2.15}}}, "structure": {"cell": {"a": 7.024, "b": 4.201, "c": 10.33}, "sites": [["Y", "2a", 0, 0, 0], ["Y", "2b", 0.5, 0, 0.131], ["Ir", "2a", 0, 0, 0.2783], ["Pd", "2b", 0.5, 0, 0.8519], ["Al", "4c", 0.1929, 0, 0.7197], ["Al", "4c", 0.3032, 0, 0.4123]], "relaxed_in": "r²SCAN", "starting_structure": "a calculated one from the Open Quantum Materials Database"}, "ground_state": {"method": "r²SCAN", "program": "our DFT code", "energy_above_hull_meV_per_atom": 28, "magnetic_order": "none"}, "notes_on_the_results": {"notes": ["By Löwdin's projections in our DFT code, Ir's d orbitals hold 8.18 electrons, and dxy + dx²−y² − (dxz + dyz)/2 − dz² is −0.03, with z along the axis of Vzz. These counts move charge from anions to cations, so they compare only between sites with like neighbours, and to about 0.03 electron. A positive imbalance makes Vzz more positive, but uneven p orbitals, which aren't counted, often outweigh it.", "The gradient at Pd is what is left of large parts that cancel. In our repeats of gradients over 0.3 × 10²¹ V/m² that passed our other checks, our DFT code's and VASP's sizes differed by over a quarter at 3 of 36 sites of Pd.", "The gradient at Ir is less sure than the known error says.", "At Y1, Y2, Pd, Al1 and Al2, a coarser mesh of k-points may change the gradient by up to a quarter, or by 0.04 × 10²¹ V/m² where it is small.", "Where the asymmetry is near 1, Vzz's sign and axis say little."]}, "run_times": {"this_property": ["Our DFT code, r²SCAN single point with electric field gradients (8 atoms, 2,700 k-points): 2.1 min on 4 vCPUs (Intel Xeon).", "Our DFT code, r²SCAN single point with electric field gradients on a coarser k-mesh as a check (8 atoms, 1,344 k-points): 76 s on 4 vCPUs (Intel Xeon).", "Our DFT code, r²SCAN single point (8 atoms, 576 k-points): 29 s on 4 vCPUs (AMD EPYC).", "Together these used 15 vCPU-minutes."]}}